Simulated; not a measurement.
{"formula": "Pd5Au6", "space_group": "Cmmm", "property": "Bader charges", "method": {"name": "r²SCAN, with Bader's analysis of the density", "program": "our DFT code", "known_error": "In our tests on over 100 crystals, our DFT code's and VASP's mean charges of an element differed by 0.01 e in the median, and by about 0.3 e at most, in perchlorates, where our DFT code's match a calculation with all the electrons."}, "notes": ["A Bader charge is not an oxidation state: in a salt it's usually smaller, and in an alloy it also counts how the atoms share the space.", "Our own script averages the atoms' charges, and gives any maximum of the density on a bond between two like atoms of a non-metal or metalloid to those atoms.", "Electrons between the atoms, as in an electride, count as an atom's unless the density has a maximum there.", "The values leave out spin–orbit coupling."], "values": {"mean_charges_e": {"Pd": 0.11, "Au": -0.09}, "mean_basin_volumes_Å3": {"Pd": 15.1, "Au": 18.9}}, "structure": {"cell": {"a": 4.474, "b": 13.413, "c": 6.298}, "sites": [["Pd", "2a", 0, 0, 0], ["Pd", "4i", 0, 0.3327, 0], ["Pd", "4j", 0, 0.3286, 0.5], ["Au", "4l", 0, 0.5, 0.2663], ["Au", "8n", 0, 0.159, 0.2576]], "relaxed_in": "r²SCAN", "starting_structure": "a calculated one from the Alexandria database"}, "ground_state": {"method": "r²SCAN", "program": "our DFT code", "energy_above_hull_meV_per_atom": 97, "magnetic_order": "none"}, "run_times": {"this_property": ["Our DFT code, r²SCAN single point with Bader charges (11 atoms, 480 k-points): 88 s on 4 vCPUs (Intel Xeon)."]}}